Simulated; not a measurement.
{"material": "amorphous Si₅₆N₄₄ at 2.608 g/cm³", "family": "covalent amorphous films", "design": {"base": "Si", "second": "N", "second_percent": 44, "third": null, "third_percent": 0, "fourth": null, "fourth_percent": 0, "packing": 93}, "nominal_atomic_percent": {"N": 44.0, "Si": 56.0}, "method": "One cell of this glass, which learned potentials quenched from the melt and DFT then relaxed. One cell's values scatter about the glass's. Springs hindered gas molecules from forming while it was hot, and where there is Si they also hinder any O from bonding to C or H. The density is an input. So fast a quench leaves far more dangling bonds than a real film has, and the composition may really crystallise or unmix. VASP then calculated the cells in r²SCAN+rVV10 at one k-point, without spin. A learned potential proposes how the ions follow a strain or a field, and directions in which it slides are pinned. That can leave one cell's modulus a fifth too high. The moduli are Voigt's averages, an upper bound. Neighbours are counted within 0.4 Å of the sum of their covalent radii but not across four-membered rings, and their means are over the atoms other than hydrogen. The mean bond length averages each kind of bond's median, and leaves out bonds to hydrogen. The formation energy is from the elements' crystals and molecules, with no correction. The electrons' responses are plain r²SCAN's. The spectrum is of independent electrons on a finer mesh, with the empty bands raised by HSE06's shift. The index is at 633 nm, from ε∞ in a finite field, with that spectrum's dispersion.", "check_against_measurements": {"summary": "Against measurements on deposited films, at their measured densities, this method's mean error, and its root-mean-square error in a change, were: Young's modulus 15% high and 31% (9 cases, and 4 with no value); index 31% high and 76% (10 cases, and 7 with no value); dielectric constant κ 4% low and 23% (13 cases, and 1 with no value). Over amorphous materials of all sorts, they were 1% high and 2% for 50 bond lengths, and 1% high and 13% for 53 coordination numbers. The index did no better than predicting no change. No formation energy or thermal conductivity was compared.", "properties": {"Young's modulus": {"bar": "missed, with an error in a change of 31%, against a bar of 22% and 143% for predicting no change", "least_change_taken_as_resolved": "37%"}, "dielectric constant κ": {"bar": "missed, with an error in a change of 23%, against a bar of 15% and 40% for predicting no change", "least_change_taken_as_resolved": "27%"}, "mean bond length": {"bar": "missed, with an error in a change of 2.7% among films, against a bar of 2% and 22% for predicting no change", "least_change_taken_as_resolved": "4%"}, "mean coordination number": {"bar": "missed, with an error in a change of 13% (15% among films), against a bar of 10% and 69% for predicting no change", "least_change_taken_as_resolved": "17%"}}, "failed": {"refractive index": "an error in a change of 76%, against a bar of 3.5% and 18% for predicting no change"}}, "atoms_in_the_cell": {"N": 44, "Si": 56}, "density_g_per_cm3": 2.608, "youngs_modulus_gpa": 178.393, "mean_coordination": 3.5, "mean_bond_length_angstrom": 1.912, "formation_energy_ev_per_atom": -0.711, "pressure_gpa": -3.912, "bulk_modulus_gpa": 107.305, "shear_modulus_gpa": 72.937, "failures": [], "structure_from_the_learned_potential": {"cubic_cell_side_angstrom": 11.17, "positions_angstrom": {"N": [[5.11, 5.119, 3.545], [2.423, 9.356, 0.582], [3.818, 10.701, 2.713], [10.825, 1.36, 0.743], [3.924, 1.166, 6.027], [2.742, 6.299, 0.476], [8.187, 2.131, 3.601], [9.435, 10.98, 2.647], [1.189, 7.907, 2.459], [5.285, 9.294, 4.818], [1.284, 9.853, 9.16], [5.154, 1.341, 1.086], [0.788, 7.505, 10.333], [1.108, 2.211, 9.68], [3.946, 2.514, 9.948], [10.888, 9.293, 4.471], [6.584, 3.554, 1.826], [8.195, 9.475, 4.529], [2.443, 1.21, 0.793], [2.42, 9.166, 4.563], [3.968, 7.828, 2.606], [8.288, 3.027, 6.263], [7.991, 1.376, 0.84], [10.73, 5.587, 2.677], [3.835, 3.723, 1.315], [10.703, 9.746, 0.341], [3.78, 6.933, 5.177], [3.41, 7.872, 9.366], [6.907, 0.549, 5.565], [9.45, 3.528, 1.69], [10.754, 2.509, 7.341], [6.545, 11.133, 2.976], [2.409, 5.492, 2.991], [9.734, 0.62, 5.398], [9.549, 2.843, 9.977], [1.998, 7.726, 7.177], [10.089, 0.254, 8.787], [4.624, 2.292, 3.611], [9.556, 5.841, 10.031], [0.824, 6.706, 4.958], [1.046, 0.217, 6.842], [1.021, 10.742, 2.49], [1.105, 3.762, 1.041], [3.507, 10.254, 7.775]], "Si": [[3.895, 6.322, 3.556], [9.031, 4.37, 9.223], [6.531, 2.289, 0.633], [10.498, 7.764, 5.272], [8.538, 10.545, 8.982], [6.507, 0.718, 8.726], [9.627, 10.426, 4.298], [6.57, 3.546, 6.513], [0.982, 9.188, 10.743], [0.103, 10.396, 8.016], [10.2, 8.291, 7.486], [2.761, 0.567, 7.23], [3.812, 2.187, 0.464], [1.979, 5.912, 7.737], [2.514, 8.942, 8.337], [4.981, 7.861, 8.568], [0.556, 4.946, 5.991], [8.504, 6.782, 0.029], [6.73, 4.55, 8.662], [3.956, 9.255, 3.684], [2.283, 7.721, 5.512], [5.669, 1.314, 6.503], [1.047, 3.015, 4.492], [10.675, 1.923, 8.972], [6.865, 6.825, 9.364], [5.033, 0.766, 2.702], [2.506, 4.796, 1.365], [5.703, 2.748, 9.712], [9.681, 3.847, 6.998], [10.747, 10.992, 1.549], [5.162, 7.812, 5.917], [9.41, 2.313, 0.465], [8.018, 0.784, 2.486], [7.877, 8.29, 7.695], [2.501, 10.834, 1.58], [6.546, 4.869, 4.597], [3.341, 4.109, 7.061], [6.684, 10.32, 4.534], [1.077, 9.335, 3.473], [2.279, 6.676, 10.004], [8.005, 3.724, 2.83], [8.443, 7.721, 4.179], [0.937, 6.408, 3.208], [2.644, 2.381, 8.75], [9.282, 9.03, 10.717], [7.194, 6.763, 5.806], [8.289, 1.626, 5.24], [5.025, 3.695, 2.578], [5.113, 10.125, 8.406], [10.444, 7.252, 9.532], [2.647, 7.828, 1.456], [11.032, 3.908, 2.301], [1.091, 2.157, 0.26], [3.474, 2.52, 4.963], [8.994, 6.063, 2.396], [0.014, 1.413, 6.029]]}}, "structure_relaxed_by_dft": {"cubic_cell_side_angstrom": 11.17, "positions_angstrom": {"N": [[5.113, 5.128, 3.566], [2.428, 9.359, 0.573], [3.808, 10.703, 2.718], [10.828, 1.332, 0.71], [3.932, 1.129, 6.022], [2.72, 6.295, 0.464], [8.156, 2.145, 3.617], [9.432, 10.998, 2.646], [1.177, 7.914, 2.445], [5.27, 9.297, 4.829], [1.274, 9.842, 9.139], [5.15, 1.344, 1.112], [0.811, 7.509, 10.287], [1.129, 2.218, 9.662], [3.939, 2.52, 9.976], [10.872, 9.307, 4.457], [6.583, 3.549, 1.833], [8.187, 9.463, 4.498], [2.441, 1.205, 0.785], [2.402, 9.159, 4.556], [3.958, 7.828, 2.61], [8.25, 3.035, 6.299], [7.983, 1.378, 0.838], [10.721, 5.586, 2.629], [3.831, 3.725, 1.333], [10.703, 9.737, 0.328], [3.751, 6.932, 5.173], [3.419, 7.854, 9.36], [6.912, 0.53, 5.584], [9.465, 3.478, 1.715], [10.749, 2.525, 7.334], [6.534, 11.144, 2.994], [2.396, 5.512, 2.98], [9.726, 0.63, 5.4], [9.582, 2.853, 9.99], [2.012, 7.688, 7.178], [10.078, 0.265, 8.753], [4.61, 2.304, 3.628], [9.578, 5.865, 10.047], [0.769, 6.717, 4.941], [1.054, 0.224, 6.834], [1.022, 10.74, 2.477], [1.108, 3.744, 1.05], [3.514, 10.248, 7.813]], "Si": [[3.885, 6.317, 3.556], [9.037, 4.38, 9.254], [6.522, 2.293, 0.641], [10.465, 7.777, 5.238], [8.529, 10.567, 8.982], [6.467, 0.73, 8.731], [9.617, 10.443, 4.295], [6.482, 3.562, 6.584], [0.989, 9.189, 10.728], [0.105, 10.408, 7.995], [10.21, 8.28, 7.458], [2.776, 0.572, 7.251], [3.812, 2.189, 0.487], [2.077, 5.799, 7.678], [2.508, 8.913, 8.329], [4.987, 7.835, 8.54], [0.497, 4.965, 5.989], [8.507, 6.787, 0.037], [6.759, 4.522, 8.722], [3.946, 9.258, 3.689], [2.253, 7.717, 5.508], [5.667, 1.32, 6.505], [1.048, 3.042, 4.511], [10.692, 1.942, 8.966], [6.865, 6.792, 9.368], [5.016, 0.781, 2.731], [2.502, 4.793, 1.369], [5.679, 2.747, 9.714], [9.654, 3.851, 6.987], [10.743, 10.985, 1.543], [5.136, 7.796, 5.905], [9.414, 2.3, 0.472], [8.008, 0.807, 2.497], [7.889, 8.218, 7.694], [2.503, 10.838, 1.572], [6.539, 4.82, 4.639], [3.658, 4.064, 7.096], [6.68, 10.316, 4.539], [1.061, 9.337, 3.465], [2.285, 6.656, 9.983], [7.998, 3.771, 2.858], [8.436, 7.714, 4.104], [0.912, 6.413, 3.185], [2.678, 2.403, 8.732], [9.262, 9.032, 10.721], [7.184, 6.806, 5.754], [8.273, 1.649, 5.254], [5.033, 3.696, 2.59], [5.088, 10.122, 8.52], [10.455, 7.277, 9.515], [2.644, 7.826, 1.446], [11.031, 3.894, 2.307], [1.089, 2.149, 0.242], [3.491, 2.56, 5.023], [8.979, 6.064, 2.364], [0.017, 1.43, 6.02]]}}, "run_times": ["melt and quenches on learned NEPs in LAMMPS, and an anneal on PET-MAD-S 1.6, 6 runs (100 atoms): 4,778 to 4,847 s each on 4 vCPUs (AMD EPYC).", "r²SCAN+rVV10 relaxation in VASP, 6 runs (100 atoms): 322 to 794 s each on 16 vCPUs (AMD EPYC, Intel Xeon).", "r²SCAN response to a field in VASP, 4 runs (100 atoms): 1,231 to 2,166 s each on 16 vCPUs (AMD EPYC).", "r²SCAN+rVV10 force constants in VASP, 4 runs (100 atoms): 595 to 684 s each on 16 vCPUs (AMD EPYC).", "r²SCAN+rVV10 elastic constants in VASP, 6 runs (100 atoms): 564 to 804 s each on 16 vCPUs (AMD EPYC, Intel Xeon).", "HSE06 levels in VASP, 4 runs (100 atoms): 92 to 144 s each on 16 vCPUs (AMD EPYC).", "r²SCAN optical spectrum in VASP, 4 runs (100 atoms): 347 to 556 s each on 16 vCPUs (AMD EPYC).", "r²SCAN response to a field in VASP (again, by damped steps, as the Born charges had missed their sum rule) (100 atoms): 2,436 s on 16 vCPUs (Intel Xeon)."]}